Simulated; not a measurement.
{"formula": "Cs2GeSe4", "space_group": "C2/m", "property": "Seebeck coefficient against doping and temperature", "of": {"carriers": "holes"}, "method": {"name": "Boltzmann equation at a constant relaxation time, on HSE06's bands with spin–orbit coupling, as our own script fitted them to its levels and r²SCAN's", "program": "The DFT code and BoltzTraP2 26.3.1", "known_error": "In our only tests with gaps over 1 eV in r²SCAN, on three oxides and TiCoSb, whose gaps reach 2.2 eV, it fell short of all 14 measured coefficients, typically by a third. Our checks add no k-points between the lines that a note describes, so a value can occasionally be off by several times what they show, above all where many bands cross near an edge, as in a supercell."}, "notes": ["Each mass is that of one parabolic band with as many holes and the same conductivity or Seebeck coefficient.", "While one sign of carrier conducts, the coefficient depends on how the relaxation time changes with energy, and not on its length. The second set of values has scattering in proportion to the density of states, which in doped crystals missed measurements by more, nearly always falling short, and sometimes had the wrong sign.", "The highest power factor is sought among the dopings of 10¹⁷ to 10²¹ per cm³ that give the coefficient the carriers' own sign, and leave the Fermi level within 0.5 eV of the gap.", "Doping only moves the Fermi level in the static crystal's bands, which is crude at 10²¹ per cm³. Phonon drag and polarons are left out, and whether the crystal can be so doped or so heated isn't calculated.", "The remaining notes are on the crystal's structure and ground state.", "The gap in r²SCAN+rVV10 is typically 20 to 30% too narrow, by our tests."], "caution": "Some of these results are doubtful; see the notes after them.", "structure": {"cell": {"a": 15.293, "b": 7.615, "c": 10.082, "beta": 121.8}, "sites": [["Cs", "4i", 0.0897, 0, 0.3555], ["Cs", "4i", 0.3407, 0, 0.2157], ["Ge", "4i", 0.3415, 0, 0.7966], ["Se", "4i", 0.182, 0, 0.7689], ["Se", "4i", 0.3736, 0, 0.5995], ["Se", "8j", 0.0863, 0.2489, 0.0319]], "relaxed_in": "r²SCAN+rVV10", "starting_structure": "a calculated one from the Materials Project"}, "values": {"net_doping_per_cm3": [1e+18, 1e+19, 1e+20, 1e+21], "seebeck_coefficient_microvolt_per_K": {"300 K": [549, 353, 169, 26], "600 K": [627, 429, 233, 51], "900 K": [663, 465, 267, 74]}, "seebeck_coefficient_with_scattering_by_density_of_states_microvolt_per_K": {"300 K": [493, 298, 128, 21], "600 K": [588, 391, 201, 31], "900 K": [632, 434, 238, 47]}, "seebeck_coefficient_by_axis_microvolt_per_K": {"best conducting": {"300 K": [553, 356, 172, 28], "600 K": [631, 433, 237, 51], "900 K": [666, 467, 269, 73]}, "second": {"300 K": [545, 348, 162, -4], "600 K": [610, 412, 215, 38], "900 K": [647, 449, 251, 73]}, "third": {"300 K": [491, 293, 104, null], "600 K": [567, 369, 176, null], "900 K": [633, 436, 244, null]}}, "conductivity_over_relaxation_time_1e18_per_ohm_m_s": {"300 K": [0.032, 0.31, 3.0, 22], "600 K": [0.028, 0.27, 2.7, 20], "900 K": [0.023, 0.23, 2.3, 17]}, "conductivity_over_relaxation_time_by_axis_1e18_per_ohm_m_s": {"best conducting": {"300 K": [0.079, 0.79, 7.6, 60], "600 K": [0.071, 0.71, 7.0, 53], "900 K": [0.062, 0.61, 6.0, 44]}, "second": {"300 K": [0.012, 0.11, 1.1, 4.8], "600 K": [0.0093, 0.092, 0.88, 4.7], "900 K": [0.0073, 0.072, 0.69, 4.3]}, "third": {"300 K": [0.0041, 0.039, 0.29, null], "600 K": [0.0022, 0.021, 0.18, null], "900 K": [0.0015, 0.015, 0.13, null]}}, "fermi_level_below_the_valence_band_top_eV": {"300 K": [-0.1, -0.04, 0.04, 0.22], "600 K": [-0.26, -0.14, -0.01, 0.21], "900 K": [-0.44, -0.26, -0.07, 0.19]}, "conductivity_mass_in_electron_masses": {"300 K": [0.89, 0.9, 0.94, 1.3], "600 K": [1.0, 1.0, 1.1, 1.4], "900 K": [1.2, 1.2, 1.2, 1.7]}, "seebeck_mass_in_electron_masses": {"300 K": [1.5, 1.5, 1.6, 0.85], "600 K": [1.4, 1.4, 1.4, 0.86], "900 K": [1.2, 1.2, 1.2, 0.85]}, "highest_power_factor_over_relaxation_time_1e10_W_per_m_K2_s": {"300 K": 8.6, "600 K": 16, "900 K": 19}, "doping_at_that_power_factor_per_cm3": {"300 K": 1e+20, "600 K": 2e+20, "900 K": 3e+20}, "seebeck_coefficient_at_that_power_factor_microvolt_per_K": {"300 K": 149, "600 K": 173, "900 K": 185}, "gap_of_these_bands_eV": 2.54}, "ground_state": {"method": "r²SCAN+rVV10", "program": "dft", "energy_above_hull_meV_per_atom": 0, "magnetic_order": "none"}, "notes_on_the_results": {"notes": ["The bands are r²SCAN's, corrected by a fit to HSE06's own levels at 36 k-points. Near the edges the fit misses a point that is left out of it by about 5 meV, on average.", "The bands have a gap of 2.54 eV, against a gap of 2.00 eV in r²SCAN with spin–orbit coupling.", "Within 0.3 eV of their top, the valence bands have maxima at the zone-boundary point k = (1, 0, 0) (one valley). Here k is in the reciprocal axes of the conventional cell. Valleys with a barrier of under 15 meV between them count as one. Where two bands cross, the interpolation can make the crossing look like a valley.", "The sums count the calculated bands' states within 1.2 eV of the band edges, with BoltzTraP2's limit on the Fermi function's argument (fd._FD_XMAX) set to 60. For the second set, our script finds the mean squared velocity at each energy in bins of 0.005 meV, on up to eight randomly shifted k-meshes.", "BoltzTraP2 interpolated the bands from 404 k-points that symmetry leaves distinct, and misses further points near the edges by about 1 meV. The crystal's lattice planes lie up to 8.6 Å apart, so each k-point near a band edge was put on a line of 16 across the zone, at right angles to those planes. As a check, the sums were repeated with lines of half as many, and with a Fourier series that is smoother from one line to the next, each time with other random shifts. That changes the given tables of Seebeck coefficients and conductivities by 3% or less, with a coefficient's size taken as at least 86 μV/K and at most 500. The values along an axis are null wherever it conducts under 2% as well as the best, since the fit's errors of a few meV can exceed the bands' own dispersion along it.", "The values without an axis are for grains of all orientations side by side. In so low a symmetry the axes are the conductivity's principal ones, which are found anew at each doping and temperature. It can conduct under 5% as well along the third as it does at best, so the coefficient there is of little use.", "The remaining notes are on the crystal's structure and ground state.", "Learned potentials relaxed some other structures of this formula and put them higher, and DFT didn't calculate them, so one may still be lower."]}, "run_times": {"this_property": ["r²SCAN single point (14 atoms, 24 k-points): 13 s on 4 vCPUs (AMD EPYC).", "r²SCAN single point (14 atoms, 96 k-points): 8 s on 16 vCPUs (AMD EPYC).", "r²SCAN single point with band energies, 3 runs (14 atoms, 24 k-points): from 12 s (bands at 40 k-points) to 14 s (bands at 60 k-points) on 16 vCPUs (AMD EPYC), summing to 39 s.", "r²SCAN single point with band energies (14 atoms, 24 k-points, bands at 10 k-points): 17 s on 4 vCPUs (AMD EPYC).", "r²SCAN+SOC single point with band energies, 7 runs (14 atoms, 24 k-points): from 20 s (bands at 4 k-points) to 90 s (bands at 76 k-points) on 16 vCPUs (Intel Xeon), summing to 6.5 min.", "Gaussian-process model of a hybrid's correction to the bands, 3 runs: 2 s each on 4 vCPUs (AMD EPYC), summing to 6 s.", "HSE06+SOC single point with band energies, 5 runs (14 atoms, 12 k-points, bands at 6 k-points, light settings): 2.1 to 2.9 min each on 32 vCPUs (Intel Xeon), summing to 12 min.", "r²SCAN+SOC single point with band energies, 3 runs (14 atoms, 24 k-points): from 71 s to 4.1 min (both of those: bands at 74 k-points) on 16 vCPUs (Intel Xeon), summing to 7.5 min.", "BoltzTraP2, band interpolation and Boltzmann transport, 3 runs (14 atoms, 13 bands): from 10 s to 11 s (both of those: 404 irreducible k-points) on 4 vCPUs (AMD EPYC), summing to 32 s.", "BoltzTraP2, band interpolation and search for valleys (14 atoms, 13 bands, 189 irreducible k-points): 2 s on 4 vCPUs (AMD EPYC).", "Together these used 10 vCPU-hours."]}}